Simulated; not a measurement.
{"formula": "Hf2ON2", "space_group": "P1", "property": "point defect", "of": {"defect": "S on N's site", "site": ["N", "1a", 0.9758, 0.2032, 0.9232]}, "method": {"name": "HSE06 supercell at one k-point, with the atoms held where r²SCAN left them after a search in PBEsol, and corrected for its size", "program": "VASP 6.6.1, with our DFT code for the band gap and the permittivities, and pydefect 0.10.1 for the correction"}, "notes": ["Charges from +1 to −1 were calculated, in a supercell of 80 atoms whose images lie 10.0 Å apart. There, at one mean-value k-point, away from Γ, VASP relaxed 13 defect structures with PBEsol, and then, with r²SCAN, the best at each charge that the defect held. A relaxation stops, often at its first step in the second functional, once it is predicted to gain under 4 meV more in the first or 8 meV in the second, and that gain is counted. One that runs out of steps may have up to 50 meV left. The size correction (after Kumagai and Oba) uses a static permittivity of 23 to 25 by axis. Of three sites it is on the one that is lowest at a charge of +1, by 0.40 and 0.69 eV in PBEsol. Its other charges were started only there, and on another site its levels may differ. Of the 16 sites that N has, only three were calculated.", "VASP then ran HSE06 on three of the defect's structures and on the perfect cell, with the atoms held. Those are the states that were stable in r²SCAN or might become so, and the hybrid hasn't tested any other charge. The valence-band top is the perfect cell's highest level, moved by r²SCAN's step from its k-point to the true top, and the gap of 3.2 eV is HSE06's by our DFT code. These values leave out spin–orbit coupling, which hardly changes the ground state's gap.", "Only the nearest neighbours are listed, so longer bonds may be left out.", "The remaining notes are on the crystal's structure and ground state.", "The gap in r²SCAN is typically 20 to 30% too narrow, by our tests."], "caution": "Some of these results are doubtful; see the notes after them.", "values": {"host_band_gap_eV": 3.17, "stable_charges": [1, 0], "transition_levels": [{"charges": "+1/0", "above_valence_band_eV": 3.15, "below_conduction_band_eV": 0.01, "kind": "shallow donor"}]}, "structure": {"cell": {"a": 8.689, "b": 8.705, "c": 8.704, "alpha": 109.6, "beta": 109.45, "gamma": 109.24}, "sites": [["Hf", "1a", 0, 0, 0], ["Hf", "1a", 0.0036, 0.509, 0.5024], ["Hf", "1a", 0.0485, 0.2622, 0.7332], ["Hf", "1a", 0.2193, 0.4714, 0.1884], ["Hf", "1a", 0.2426, 0.21, 0.4716], ["Hf", "1a", 0.2614, 0.7278, 0.9696], ["Hf", "1a", 0.2842, 0.9717, 0.7633], ["Hf", "1a", 0.4716, 0.1842, 0.2251], ["Hf", "1a", 0.4976, 0.427, 0.9391], ["Hf", "1a", 0.5028, 0.9376, 0.4332], ["Hf", "1a", 0.5329, 0.755, 0.7152], ["Hf", "1a", 0.7135, 0.4679, 0.6879], ["Hf", "1a", 0.7543, 0.712, 0.4826], ["Hf", "1a", 0.7638, 0.2411, 0.983], ["Hf", "1a", 0.7929, 0.9817, 0.2628], ["Hf", "1a", 0.966, 0.6921, 0.2267], ["O", "1a", 0.2181, 0.737, 0.2147], ["O", "1a", 0.2675, 0.2728, 0.2509], ["O", "1a", 0.4764, 0.4942, 0.7071], ["O", "1a", 0.5198, 0.995, 0.7045], ["O", "1a", 0.7063, 0.6915, 0.2039], ["O", "1a", 0.7351, 0.9845, 0.0087], ["O", "1a", 0.7841, 0.9939, 0.5165], ["O", "1a", 0.9798, 0.4867, 0.7519], ["N", "1a", 0.0088, 0.2545, 0.4631], ["N", "1a", 0.023, 0.7732, 0.5079], ["N", "1a", 0.0232, 0.9498, 0.2317], ["N", "1a", 0.2067, 0.9504, 0.9643], ["N", "1a", 0.2442, 0.1803, 0.7019], ["N", "1a", 0.2885, 0.71, 0.7361], ["N", "1a", 0.2988, 0.4987, 0.9874], ["N", "1a", 0.4777, 0.6789, 0.4401], ["N", "1a", 0.4879, 0.1847, 0.4888], ["N", "1a", 0.5248, 0.9567, 0.2013], ["N", "1a", 0.5279, 0.2348, 0.0209], ["N", "1a", 0.7202, 0.4496, 0.4306], ["N", "1a", 0.7634, 0.4649, 0.9413], ["N", "1a", 0.7921, 0.7531, 0.7483], ["N", "1a", 0.9758, 0.2032, 0.9232], ["N", "1a", 0.9959, 0.4529, 0.2464]], "relaxed_in": "r²SCAN", "starting_structure": "a calculated one from the Materials Project"}, "ground_state": {"method": "r²SCAN", "program": "our DFT code", "energy_above_hull_meV_per_atom": 0, "magnetic_order": "none"}, "notes_on_the_results": {"notes": ["As the Fermi level rises through the gap, the defect's charge goes from +1 to 0. (+1/0) is shallow: no deeper state of its electron was found, and a hydrogen-like model with a calculated band mass of 0.65 free-electron masses binds it by roughly 0.015 eV. No negative state was found to be stable in the gap (though the crossing (+1/−1) lies only 0.15 eV inside the conduction band).", "Counting from the valence-band top, the study from r²SCAN's energies, in the same gap, has (+1/0) shallow, about 0.015 eV from the conduction-band bottom by a hydrogen-like model.", "At a charge of +1, it has 4 Hf at 2.36 to 2.62 Å and 2 O at 2.71 to 2.83 Å, where N had 4 Hf at 2.11 to 2.27 Å and 2 O at 2.81 to 2.89 Å, and lies 0.3 Å off the site.", "In HSE06 some of the charge is in a band at a charge of 0, so that state is left out.", "At a charge of −1 the extra electrons spread widely from each of the search's usual starting structures that settled in PBEsol, whose conduction band lies too low. So four distorted starting structures were relaxed again at a k-point where that band lies 0.54 eV higher. The lowest structure that kept those electrons localised was relaxed in r²SCAN at the usual k-point, and kept them there too.", "These further numbers aren't settled. A state at a charge of 0 isn't counted, since some of the charge is in a band. If it is counted, then by HSE06's own states, at +1, 0 and −1, (+1/0) lies 0.11 eV inside the conduction band. The energy of so spread an electron depends on the cell. At its one k-point, the perfect crystal's lowest empty level lies 0.39 eV above the conduction-band bottom, and the electron gains up to 0.13 eV by exchange with itself.", "A shallow level's depth isn't the hybrid's own, since the model takes its mass and permittivity from the study in r²SCAN. HSE06 often makes so wide a gap too narrow, by a few tenths of an eV or, in the widest, by over 2 eV, so levels may lie further from one edge or both than is given, and one just inside the true gap may be missed.", "Another form of this crystal is 2 meV per atom lower, so this one may be unstable to a distortion that this supercell can't hold."], "on_the_method": {"known_error": "Twenty donors' levels were 0.13 eV from measured ones on average, but the eight deeper than 0.1 eV were 0.3 off and the worst 1.2."}}, "run_times": {"this_property": ["Our DFT code, r²SCAN single point (40 atoms, 3×3×3 k-mesh): 23 s on 16 vCPUs (AMD EPYC).", "Our DFT code, HSE06 single point with band energies (40 atoms, 3×3×3 k-mesh, bands at 1 k-point): 13 min on 32 vCPUs (Intel Xeon).", "Our DFT code, r²SCAN single point with band energies (40 atoms, 48 k-points, bands at 4 k-points): 51 s on 16 vCPUs (AMD EPYC).", "Our DFT code, r²SCAN DFPT Γ-point phonons, permittivity and Born charges with their ground state (40 atoms, 3×3×3 k-mesh, further k-points of its own for the field's response): 11 min on 16 vCPUs (AMD EPYC).", "pydefect, finite-size charge corrections, 15 runs: 2 to 3 s each on 4 vCPUs, summing to 36 s.", "Its runs, timed or not, include those on the perfect crystal, and the semilocal search for the defect's structures."]}}